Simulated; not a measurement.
{"formula": "Cr3C2", "space_group": "Pnma", "property": "the formation energy and the cohesive energy", "method": {"name": "the RPA on formation and cohesion, starting from the crystal as relaxed in r²SCAN", "program": "VASP 6.6.1", "as_run": ["VASP calculated the energy by the RPA, with exact exchange, on r²SCAN's orbitals, for the structure that r²SCAN relaxed, and moved no atom."], "by_quantity": ["formation energy, cohesive energy: RPA"], "in_general": "Exact exchange plus correlation in the random-phase approximation (RPA), on r²SCAN's orbitals, for the relaxed crystal, its elements and most free atoms, without vibrations. It takes metals and magnets. In our tests it missed 41 measured formation enthalpies by 0.05 eV per atom on average, and r²SCAN by 0.07. Twelve light insulators' cohesive energies were 0.1 to 0.4 eV per atom below the measurements in Goldzak et al. (2022). VASP gives the exchange and correlation energies. In a second check, our DFT code repeats them for the crystal and most elements, but no free atom. Our own scripts combine and extrapolate runs with several cutoffs, k-meshes, boxes and frozen cores.", "caveats": ["In our two tests on magnetic alloys the RPA was no surer than r²SCAN: both came within 0.02 eV per atom of CoPt's measured formation enthalpy, and bound FePt about 0.1 too strongly.", "The error is judged from the changes with the k-mesh and from tests against a second program. The cohesive energy's error also has an allowance for the free atoms, which is largest, and partly a guess, for an open d shell. Both errors leave out the RPA's own error.", "The RPA's orbitals, r²SCAN's and not PBEsol's, were chosen here partly because they matched measured energies and volumes slightly better, in tests that may have included this crystal."]}, "notes": ["VASP calculated the energy by the RPA, with exact exchange, on r²SCAN's orbitals, for the structure that r²SCAN relaxed, and moved no atom.", "In our two tests on magnetic alloys the RPA was no surer than r²SCAN: both came within 0.02 eV per atom of CoPt's measured formation enthalpy, and bound FePt about 0.1 too strongly.", "Each code has its own such shift, which cancels in a formation energy as far as the atoms keep their elements' moments.", "The error is judged from the changes with the k-mesh and from tests against a second program. The cohesive energy's error also has an allowance for the free atoms, which is largest, and partly a guess, for an open d shell. Both errors leave out the RPA's own error. The calculations went as far as 36 k-points for Cr₃C₂."], "structure": {"cell": {"a": 5.544, "b": 2.795, "c": 11.504}, "sites": [["Cr", "4c", 0.0233, 0.25, 0.0971], ["Cr", "4c", 0.181, 0.25, 0.7269], ["Cr", "4c", 0.3674, 0.25, 0.9303], ["C", "4c", 0.0982, 0.25, 0.294], ["C", "4c", 0.2338, 0.25, 0.5461]], "relaxed_in": "r²SCAN", "starting_structure": "a measured one from the Crystallography Open Database"}, "values": {"formation_energy_by_the_RPA_in_eV_per_atom": -0.11, "cohesive_energy_by_the_RPA_in_eV_per_atom": 5.13}, "notes_on_the_results": {"notes": ["Formation energy by the RPA: −0.11 ± 0.05 eV per atom, from antiferromagnetic bcc Cr (space group Im-3m) and graphite (space group P6_3/mmc), whose energies were found beforehand. r²SCAN makes the moments of metallic Cr too large, so the magnetic part of its energy is the RPA's on PBEsol's orbitals, which in VASP lowers the metal's energy by 0.10 eV for each Cr atom. Solid C is as r²SCAN+rVV10 relaxed it, and Cr as PBE did.", "r²SCAN itself gives a formation energy of −0.004 eV per atom.", "Cohesive energy by the RPA: 5.13 ± 0.08 eV per atom, from free atoms, without zero-point motion. For comparison, it gives 3.62 for antiferromagnetic bcc Cr and 7.10 for graphite, in eV per atom.", "r²SCAN itself gives a cohesive energy of 5.14 eV per atom. On the same structure as the RPA, exact exchange alone gives −2.4 eV per atom, so that without correlation the crystal wouldn't be bound.", "Cr₃C₂ was run with spin, in the magnetic order that it was relaxed in, and r²SCAN's orbitals give it up to 1.8 μB on an atom.", "The energy of Cr₃C₂ is lowered by an estimated 0.04 eV per atom, in step with its pure elements' when their magnetism is taken from PBEsol's orbitals, which give truer moments."], "on_the_method": {"uncertainty_of_the_calculation": {"formation energy": "0.05 eV per atom", "cohesive energy": "0.08 eV per atom"}}}, "run_times": {"this_calculation": ["Choice of k-meshes: 1 s on 4 vCPUs (AMD EPYC).", "VASP, r²SCAN ground state, 2 runs (20 atoms, spin-polarised): 67 s (6 k-points) and 2.8 h (1,728 k-points) on 16 vCPUs (Intel Xeon).", "VASP, RPA@r²SCAN total energy with its ground state (20 atoms, 6 k-points, 540 eV cutoff, all bands, 360 eV response cutoff, spin-polarised): 7.2 h on 32 vCPUs (AMD EPYC).", "VASP, RPA@r²SCAN total energy at reduced cutoffs with its ground state, 3 runs (20 atoms, 400 eV cutoff, bands to 220 eV, 150 eV response cutoff, spin-polarised): from 16 min (6 k-points) to 4.0 h (36 k-points) on 32 vCPUs, summing to 4.7 h.", "Together these used 426 vCPU-hours."]}}